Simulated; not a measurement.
{"formula": "Ti2AlN", "space_group": "P6_3/mmc", "property": "the thermal expansion, the Grüneisen parameter, and the volume and bulk modulus when warm", "method": {"name": "quasi-harmonic phonons, starting from the crystal as relaxed in r²SCAN", "program": "The DFT code; the learned potential PET-OMAD; the learned potential PET-MAD; the learned potential PET-OMat", "settings": {"functional": "r2SCAN", "axes": false}, "run_in": "r²SCAN", "by_quantity": ["bulk modulus: r²SCAN, Reuss's bound at 300 K", "Grüneisen parameter: r²SCAN, quasi-harmonic to first order, at 300 K", "heat capacity: r²SCAN, quasi-harmonic to first order, at constant pressure, with the electrons' part, if any, at 300 K", "linear thermal expansion: r²SCAN, quasi-harmonic to first order, at 300 K; a mean over directions", "mean linear thermal expansion: r²SCAN, quasi-harmonic to first order; a mean over directions"], "in_general": "Phonons at a few wavevectors are calculated with the crystal pulled and pushed, after relaxing it in the chosen functional. Grüneisen's relation gives the expansion, at the volume of 0 K. Further anharmonicity and magnetic disorder are left out. For 50 simple crystals at 300 K, PBEsol and r²SCAN were typically 5–10% off measurement, and one time in ten a quarter off (Adachi, 2009; Corruccini and Gniewek, 1961; others). The DFT code gives the forces and stresses. Our own scripts take the compliance and the phonons by finite differences, and sum over the modes. Learned potentials, on structures that they relaxed, usually guide the choice of wavevectors and swelling.", "caveats": ["Learned potentials only chose its wavevectors and screened its stability.", "This first-order formula was chosen here over the full quasi-harmonic one because it matched measured expansions better, and this crystal may have been among those compared."]}, "structure": {"cell": {"a": 2.976, "c": 13.622}, "sites": [["Ti", "4f", "1/3", "2/3", 0.5856], ["Al", "2c", "1/3", "2/3", 0.25], ["N", "2a", 0, 0, 0]], "relaxed_in": "r²SCAN", "starting_structure": "a calculated one from the Materials Project"}, "values": {"mean_linear_thermal_expansion_at_300_K_by_r²SCAN_in_10⁻⁶/K": 7.3, "mean_linear_thermal_expansion_from_300_to_1000_K_by_r²SCAN_in_10⁻⁶/K": 8.6, "mean_Grüneisen_parameter_at_300_K_by_r²SCAN": 1.41, "thermal_pressure_coefficient_at_300_K_by_r²SCAN_in_MPa/K": 3.56, "Reuss_bulk_modulus_at_300_K_by_r²SCAN_in_GPa": "160.9 (and 166.9 at 0 K without vibrations)", "heat_capacity_at_constant_pressure_at_300_K_by_r²SCAN_in_J/(K·mol_of_atoms)": 20.2, "volume_at_300_K_with_vibrations_by_r²SCAN_in_Å³_per_atom": "13.2 (and 13.06 without them)", "mean_linear_thermal_expansion_at_300_K_in_the_full_quasi-harmonic_approximation_by_r²SCAN_in_10⁻⁶/K": 7.5, "share_of_the_positive_part_of_the_expansion_at_300_K_that_modes_with_a_negative_Grüneisen_parameter_cancel_by_r²SCAN_in_%": 0}, "notes_on_the_results": {"notes": ["Thermal expansion, quasi-harmonic to first order, in the DFT code with r²SCAN. The phonons are frozen waves at 2 special wavevectors, in supercells of up to 32 atoms, with the crystal pulled and pushed by up to 0.8%. The wavevectors were chosen by the learned potentials PET-OMAD and PET-MAD, which give 9.9 and 6.2 × 10⁻⁶/K for the mean coefficient, on structures that the potentials relaxed and DFT didn't. In our tests such a set typically missed a denser one's mean coefficient by 1%, and one time in ten by 4%.", "At 300 K the mean linear coefficient is 7.3 × 10⁻⁶/K. The mean coefficient is 2.5 at 100 K, 5.8 at 200 K, 8.0 at 400 K, 8.4 at 500 K, 8.9 at 700 K, 9.2 at 1000 K and 9.3 at 1300 K, and averages 8.6 from 300 to 1000 K. The modes and the stiffness are kept as at 0 K, so a real crystal's coefficient usually rises further when hot.", "At 300 K the coefficient is the mean Grüneisen parameter, 1.41, times the heat capacity, 2.53 J/(K cm³), over three times the bulk modulus, 162.9 GPa by Reuss's bound, all at the volume that zero-point motion gives at 0 K. The first two multiply to the thermal pressure coefficient, by which the pressure rises at fixed volume: 3.56 MPa/K. The full quasi-harmonic approximation, which lets the crystal soften as it swells and here, as a simplification, takes each frequency as a straight line in the strain, gives 7.5 × 10⁻⁶/K, which is no surer.", "The lowest third of the modes, at 208 cm⁻¹ on average and with 52% of their kinetic energy on Ti, have a Grüneisen parameter of 1.37, and add 2.7 × 10⁻⁶/K to the mean coefficient. For the middle third (296 cm⁻¹, 72% on Ti) those are 1.49 and 2.7, and for the highest (524 cm⁻¹, 69% on N) 1.38 and 1.8. In our test, a finer set of wavevectors typically moved such a parameter by under 0.1, but by up to 0.4, and a frequency by up to 6%. The electrons add 0.1 × 10⁻⁶/K to the mean coefficient. No mode at these wavevectors has a negative Grüneisen parameter.", "Zero-point motion changes the static crystal's volume by +0.66%, and warming to 300 K by a further +0.35%, which makes 13.20 Å³ per atom. That takes the bulk modulus from the static crystal's 166.9 GPa to 160.9. The heat capacity at 300 K is 20.0 J/(K·mol of atoms) at constant volume, and 20.2 at constant pressure. Of each, 0.3 is the electrons'.", "The calculated modes' frequencies follow, in cm⁻¹ at the volume of 0 K, with each one's Grüneisen parameter under an even pressure in brackets. At q = (1/4, 0, 1/2), which stands for 50.0% of the zone: 2 × 156 (1.15), 2 × 160 (1.04), 2 × 207 (1.56), 2 × 224 (1.37), 2 × 239 (1.77), 2 × 258 (1.41), 2 × 277 (1.35), 2 × 326 (1.66), 2 × 365 (1.63), 2 × 535 (1.38), 2 × 583 (1.29), 2 × 599 (1.23). At q = (1/4, 1/4, 1/2), which stands for 50.0% of the zone: 2 × 188 (1.06), 2 × 235 (1.67), 2 × 252 (1.37), 2 × 270 (1.50), 2 × 276 (1.60), 2 × 296 (1.36), 2 × 315 (1.27), 2 × 348 (1.76), 2 × 361 (1.42), 2 × 532 (1.40), 2 × 604 (1.22), 2 × 612 (1.33). Here q is in the reciprocal axes of the conventional cell.", "In DFT the crystal is stable at the wavevectors that were calculated, near the volume that zero-point motion gives it, and hasn't been tested elsewhere. The electrons are smeared by 0.25 eV, which can hide an instability that comes from states near the Fermi level. The crystal is stable throughout the zone in the learned potentials PET-OMAD, PET-MAD and PET-OMat, on structures that the potentials relaxed and DFT didn't. Left out are defects, melting and other changes of phase, and any anharmonicity beyond the modes' shift with strain."], "on_the_method": {"caveats": ["The wavevectors were chosen by the learned potentials PET-OMAD and PET-MAD, which give 9.9 and 6.2 × 10⁻⁶/K for the mean coefficient, on structures that the potentials relaxed and DFT didn't. In our tests such a set typically missed a denser one's mean coefficient by 1%, and one time in ten by 4%.", "For the middle third (296 cm⁻¹, 72% on Ti) those are 1.49 and 2.7, and for the highest (524 cm⁻¹, 69% on N) 1.38 and 1.8. In our test, a finer set of wavevectors typically moved such a parameter by under 0.1, but by up to 0.4, and a frequency by up to 6%."]}}, "run_times": {"this_calculation": ["The learned potential PET-OMAD, relaxation, and quasi-harmonic phonons in supercells (8-atom unit cell): 82 s on 4 vCPUs (AMD EPYC).", "The learned potential PET-MAD, relaxation, and quasi-harmonic phonons in supercells (8-atom unit cell): 86 s on 4 vCPUs (AMD EPYC).", "The learned potential PET-OMat, relaxation, and quasi-harmonic phonons in supercells (8-atom unit cell): 81 s on 4 vCPUs (AMD EPYC).", "r²SCAN single point, 10 runs (8 atoms, 1,156 k-points): 13 to 19 s each on 4 vCPUs (Intel Xeon), summing to 2.7 min.", "r²SCAN single point, 14 runs (32 atoms, 72 k-points): 21 to 84 s each on 16 vCPUs, summing to 8.9 min.", "Together these used 2.8 vCPU-hours."]}}